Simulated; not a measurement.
{"formula": "Ba3ZnNb2O9", "space_group": "P-3m1", "property": "point defect", "of": {"defect": "La on Ba's site", "site": ["Ba", "1a", 0, 0, 0]}, "method": {"name": "HSE06 supercell at one k-point, with the atoms held where r²SCAN left them after a search in PBEsol, and corrected for its size", "program": "VASP 6.6.1, with our DFT code for the band gap and the permittivities, and pydefect 0.10.1 for the correction"}, "notes": ["Charges from +1 to −1 were calculated, in a supercell of 90 atoms whose images lie 10.0 Å apart. There, at one mean-value k-point, away from Γ, VASP relaxed twelve defect structures with PBEsol, and then, with r²SCAN, the best at each charge that the defect held. A relaxation stops, often at its first step in the second functional, once it is predicted to gain under 4 meV more in the first or 8 meV in the second, and that gain is counted. One that runs out of steps may have up to 50 meV left. The size correction (after Kumagai and Oba) uses a static permittivity of 36 to 60 by axis. Of two sites it is on the one that is lowest at a charge of +1, by 0.09 eV in PBEsol. Its other charges were started only there, and on another site its levels may differ.", "Only the nearest neighbours are listed, so longer bonds may be left out.", "In such a compound of Nb, HSE06's gap may be too wide as well as too narrow, and the levels' depths err with it.", "The remaining notes are on the crystal's structure and ground state.", "In a wide-gap oxide of Ti, V, Nb, Ta, Mo or W, the gap in r²SCAN is typically 0 to 15% below the measured edge of absorption, by our tests."], "caution": "Some of these results are doubtful; see the notes after them.", "values": {"host_band_gap_eV": 4.35, "stable_charges": [1, 0], "further_charges_may_be_stable": true, "transition_levels": [{"charges": "+1/0", "above_valence_band_eV": null, "below_conduction_band_eV": null}]}, "structure": {"cell": {"a": 5.789, "c": 7.11}, "sites": [["Ba", "1a", 0, 0, 0], ["Ba", "2d", "1/3", "2/3", 0.3352], ["Zn", "1b", 0, 0, 0.5], ["Nb", "2d", "1/3", "2/3", 0.8227], ["O", "3e", 0.5, 0, 0], ["O", "6i", 0.1722, 0.8278, 0.6757]], "relaxed_in": "r²SCAN", "starting_structure": "a calculated one from the Materials Project"}, "ground_state": {"method": "r²SCAN", "program": "our DFT code", "energy_above_hull_meV_per_atom": 0, "magnetic_order": "none"}, "notes_on_the_results": {"notes": ["VASP then ran HSE06 on three of the defect's structures and on the perfect cell, with the atoms held. Those are the states that were stable in r²SCAN or might become so, with any other spin that lay lowest in PBEsol but that neither of the two could hold, and the hybrid hasn't tested any other charge. The valence-band top is the perfect cell's highest level, moved by r²SCAN's step from its k-point to the true top, and the gap of 4.4 eV is HSE06's by our DFT code.", "As the Fermi level rises through the gap, the defect's charge goes from +1 to 0. (+1/0) isn't settled: at a charge of 0, the study in r²SCAN, with self-interaction taken out, traps its electron, and the hybrid binds it less than that study does, and by under 0.6 eV if at all, on a structure from that study. It isn't known whether the defect can turn negative.", "Counting from the valence-band top, the study from r²SCAN's energies, in the same gap, has (+1/0) at 4.03 eV. That study's energy at a charge of 0 isn't plain r²SCAN's, whose self-interaction tends to spread a carrier. The trapped electron's energy is taken from its orbital, as calculated in the same structure without that carrier. Not all of that study's levels are settled.", "At a charge of +1, it has 12 O at 2.56 to 3.03 Å, where Ba had 12 O at 2.89 Å.", "With self-interaction taken out, the study in r²SCAN traps an electron 0.32 eV from the conduction-band bottom, at a charge of 0. Methods can differ by half an eV or more on such a carrier, even on one structure.", "Where La has a partly filled d or f shell, its levels are less sure, since its structures and spins come from semilocal functionals, and a hybrid too can misplace such a shell. At a charge of −1 the extra electrons spread widely from each of the search's usual starting structures that settled in PBEsol, whose conduction band lies too low. So four distorted starting structures were relaxed again at a k-point where that band lies 0.12 eV higher. None gave a settled structure with those electrons localised in the gap. A DX centre isn't ruled out.", "These further numbers aren't settled. A state at a charge of 0 isn't counted, since a carrier is bound less than in r²SCAN with its self-interaction taken out. If it is counted, then by HSE06's own states, at +1 and 0, (+1/0) lies 0.17 eV below the conduction-band bottom.", "No starting structure put a second electron into the first one's distortion, so a state with two may lie lower than any here, which would deepen its level or add one."], "on_the_method": {"known_error": "Twenty donors' levels were 0.13 eV from measured ones on average, but the eight deeper than 0.1 eV were 0.3 off and the worst 1.2."}}, "run_times": {"this_property": ["Our DFT code, r²SCAN single point (15 atoms, 4×4×4 k-mesh): 7 s on 4 vCPUs (AMD EPYC).", "Our DFT code, HSE06 single point with band energies (15 atoms, 36 k-points, bands at 2 k-points): 39 s on 16 vCPUs (AMD EPYC).", "Our DFT code, r²SCAN single point with band energies (15 atoms, 100 k-points, bands at 4 k-points): 12 s on 4 vCPUs (AMD EPYC).", "Our DFT code, r²SCAN DFPT Γ-point phonons, permittivity and Born charges with their ground state (15 atoms, 4×4×4 k-mesh, further k-points of its own for the field's response): 24 s on 16 vCPUs (AMD EPYC).", "pydefect, finite-size charge corrections, 20 runs: 2 to 4 s each on 4 vCPUs, summing to 54 s.", "Its runs, timed or not, include those on the perfect crystal, and the semilocal search for the defect's structures."]}}